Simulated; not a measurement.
{"formula": "AgInTe2", "space_group": "P-4m2", "property": "dielectric response", "method": {"name": "r²SCAN perturbation theory for the field, and r²SCAN+rVV10 finite displacements for the vibrations, at 0 K", "program": "dft", "known_error": "In our tests against measurements, in r²SCAN, electronic permittivities were typically 5% off (81 crystals)."}, "notes": ["The remaining notes are on the crystal's structure and ground state.", "The ground state's two gaps alone don't show whether spin–orbit coupling has inverted the bands.", "r²SCAN+rVV10 puts Cu's and Ag's filled d levels too high, so such a compound's gap is typically 0.6 to 1.1 eV too narrow, and can close.", "With spin–orbit coupling a gap in r²SCAN+rVV10 is usually too narrow, unless the bands are inverted, so it needn't be nearer the real one than the gap without."], "caution": "Some of these results are doubtful; see the notes after them.", "structure": {"cell": {"a": 4.518, "c": 6.544}, "sites": [["Ag", "1a", 0, 0, 0], ["In", "1c", 0.5, 0.5, 0.5], ["Te", "2g", 0, 0.5, 0.2431]], "relaxed_in": "r²SCAN+rVV10", "starting_structure": "a calculated one from the Alexandria database"}, "values": {"static_permittivity": null, "electronic_permittivity": null, "ionic_permittivity": null, "refractive_index": null, "principal_refractive_indices": null, "birefringence": null, "reflectance_below_the_gap": null, "electronic_polarisability_Å3_per_formula_unit": null, "static_permittivity_tensor": null, "electronic_permittivity_tensor": null, "born_charges_e": null, "infrared_active_frequencies_cm-1": null, "permittivity_that_each_adds": null, "other_optical_frequencies_cm-1": null, "highest_polar_longitudinal_frequency_cm-1": null}, "ground_state": {"method": "r²SCAN+rVV10", "program": "dft", "energy_above_hull_meV_per_atom": 10, "magnetic_order": "none"}, "notes_on_the_results": {"notes": ["The numbers that follow are only as calculated, and are too unsure to count as results. In r²SCAN+rVV10 the least direct gap is only 0.26 eV, under our limit of 0.3 eV, below which the response to a field may not be converged.", "Electronic permittivity ε∞, with the ions held: 10.44 in the plane of a and b and 10.46 along c, with a mean of 10.45. Well below the gap and above the vibrations, the mean gives a refractive index of 3.232, and the birefringence is 0.004, with the higher index for a field along c. The least direct gap is only 0.26 eV in r²SCAN, whose gaps are usually too narrow, so the electronic permittivity and the figures that follow from it may be too large. In our tests r²SCAN's ε∞ was 7% above measurement in GaAs, but 29% in Cu₂O, whose band edge has d states.", "Born charges in e, as means over directions: Ag +1.18, In +2.81 (principal values +2.40, +3.01 and +3.01), Te −1.99 (principal values −2.92, −1.80 and −1.25).", "Static permittivity, with the ions free and the cell held: 13.3 in the plane of a and b and 12.1 along c, with a mean of 12.9. Of the 2.46 that the ions add to the mean permittivity, 1.21 comes from the vibration at 157 cm⁻¹ (kinetic energy 53% Te and 46% In), 0.68 from that at 133 cm⁻¹ (53% Te and 44% Ag) and 0.39 from that at 177 cm⁻¹ (68% In and 32% Te). The lowest vibration that adds 0.1 or more is at 106 cm⁻¹ (77% Ag and 14% Te), and adds 0.17. The polar vibrations' mean frequency, weighted by what each adds and taken over inverse squares, is 146 cm⁻¹. That leaves out those under 106 cm⁻¹, which together add only 0.02.", "Optical vibrations at Γ, without the longitudinal shift, in cm⁻¹: 27* (×2), 106*, 133, 133* (×2), 157* (×2), 177*. Those marked * are infrared-active. The lowest optical vibration's kinetic energy is 40% Te, 33% Ag and 27% In, and the highest one's 68% In and 32% Te. With the field that a long polar wave brings, the highest frequency in any direction is 187 cm⁻¹.", "Spin–orbit coupling more than halves the gap in r²SCAN+rVV10, so these values, which leave it out, may be far off.", "The remaining notes are on the crystal's structure and ground state.", "The crystal lies 10 meV per atom above another structure of this formula, a measured one (COD 1509412) in space group I-42d."]}, "run_times": {"this_property": ["r²SCAN+rVV10 finite-difference Γ-point phonons with their ground state (4 atoms, 256 k-points): 26 s on 16 vCPUs (AMD EPYC).", "r²SCAN DFPT permittivity and Born charges with their ground state (4 atoms, 256 k-points, 1,372-point k-mesh for the density and further k-points of its own for the field's response): 90 s on 4 vCPUs (AMD EPYC).", "Together these used 13 vCPU-minutes."]}}